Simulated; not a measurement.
{"formula": "WPd4Ag", "space_group": "Pmmm", "property": "electric field gradients and quadrupole couplings", "method": {"name": "r²SCAN", "program": "our DFT code", "known_error": "In our tests on 74 crystals, 83 quadrupole couplings of various elements lay typically 10% from the measured ones, and within 25% four times in five, though small ones can be far off."}, "notes": ["The gradients are for atoms at rest. Vzz is the tensor's principal value of largest size. A coupling is the size of eQVzz/h, for the isotope's tabulated quadrupole moment Q (Stone, IAEA, INDC(NDS)-0833, 2021). A site's number counts its element's sites in the structure's order.", "Spin–orbit coupling is left out, which can move the gradients at and beside W. In our tests it moved some heavy elements' by next to nothing, and Bi's in Bi₂Se₃ by over half.", "We haven't compared a gradient at W with measurement, so the known error doesn't cover it."], "caution": "Some of these results are doubtful; see the notes after them.", "structure": {"cell": {"a": 2.771, "b": 3.988, "c": 8.279}, "sites": [["W", "1a", 0, 0, 0], ["Pd", "2q", 0, 0, 0.3214], ["Pd", "2t", 0.5, 0.5, 0.1602], ["Ag", "1h", 0.5, 0.5, 0.5]], "relaxed_in": "r²SCAN", "starting_structure": "a calculated one from the Alexandria database"}, "values": {"sites": {"W": {"Vzz_1e21_V_per_m2": 7.28, "asymmetry": 0.82}, "Pd1": {"Vzz_1e21_V_per_m2": 9.01, "asymmetry": 0.23, "Vzz_axis": "along c (along its bonds to Pd and W)", "isotope": "105Pd", "quadrupole_coupling_size_MHz": 144, "highest_NQR_line_MHz": 42.7}, "Pd2": {"Vzz_1e21_V_per_m2": 3.57, "asymmetry": 0.05, "Vzz_axis": "along b", "isotope": "105Pd", "quadrupole_coupling_size_MHz": 57.0, "highest_NQR_line_MHz": 17.1}, "Ag": {"Vzz_1e21_V_per_m2": 2.08, "asymmetry": 0.82}}}, "ground_state": {"method": "r²SCAN", "program": "our DFT code", "energy_above_hull_meV_per_atom": 33, "magnetic_order": "none"}, "notes_on_the_results": {"notes": ["By Löwdin's projections, Pd1's d orbitals hold 9.37 electrons, and dxy + dx²−y² − (dxz + dyz)/2 − dz² is +0.11, with z along the axis of Vzz; Pd2's d orbitals hold 9.22 electrons, and dxy + dx²−y² − (dxz + dyz)/2 − dz² is +0.10, with z along the axis of Vzz. These counts move charge from anions to cations, so they compare only between sites with like neighbours, and to about 0.03 electron. A positive imbalance makes Vzz more positive, but uneven p orbitals, which aren't counted, often outweigh it.", "The gradient at Pd1 and Pd2 is what is left of large parts that cancel. In our repeats of gradients over 0.3 × 10²¹ V/m² that passed our other checks, our DFT code's and VASP's sizes differed by over a quarter at 3 of 36 sites of Pd and 12 of 55 of Pt.", "At W and Ag, a coarser mesh of k-points may change the gradient by up to a quarter, or by 0.04 × 10²¹ V/m² where it is small.", "Where the asymmetry is near 1, Vzz's sign and axis say little."]}, "run_times": {"this_property": ["Our DFT code, r²SCAN single point with electric field gradients (6 atoms, 4,116 k-points): 17 s on 16 vCPUs (AMD EPYC).", "Our DFT code, r²SCAN single point with electric field gradients (6 atoms, 2,040 k-points): 25 s on 4 vCPUs (AMD EPYC).", "Our DFT code, r²SCAN single point (6 atoms, 936 k-points): 18 s on 4 vCPUs (AMD EPYC).", "Together these used 7.4 vCPU-minutes."]}}